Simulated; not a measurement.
{"material": "amorphous SiO₂/largely crystalline HfO₂ with an oxide layer of 75% Ti and 25% Hg", "family": "dipole layers between amorphous silica and largely crystalline hafnia", "design": {"dopant": "Ti", "codopant": "Hg", "share": 25}, "added_cations_1e14_per_cm2": {"Hg": 1.81, "Ti": 5.44}, "method": "Learned potentials made this structure. NEP89 quenched the two films, and PET-MAD relaxed them, and then, with every mass set to 25 u, melted the middle of the stack at 5000 K, held it at 3200 K for 4.5 ps, cooled it to 1400 K in 9 ps and then to 100 K, and relaxed it. r²SCAN at 500 eV (PAW, Γ point, dipole correction) then relaxed it for up to 12 steps, towards 0.12 eV/Å. Atoms tagged 0 stayed where the potentials put them, and those tagged 2 moved as one body. The undoped stacks' and crystalline oxides' values were calculated beforehand in the DFT code, with the same PAW files. A threshold shift is the vacuum step of a blank, which is the same stack with a layer of HfO₂, less this stack's.", "check_against_measurements": "This method missed its check: for six elements, differences between mean shifts were 0.32 V off, where 0.25 was allowed and predicting no change gives 0.44. That supports a large change's direction, and not its size. The other quantities are unchecked. No measured shift was compared for Hg. Measured with Ti alone, in other stacks: about +0.25 V for 1 nm of its oxide (Maeng et al., Applied Physics Letters 96, 082905, 2010).", "limits": "There is no silicon channel, gate metal or fixed charge, and the layer was put at the interface by hand. The potentials have no explicit long-range electrostatics. PET-MAD's energies favour large dipoles more than r²SCAN's do, so it probably exaggerates differences between layers. The slab's free faces can set its gap. The melt's height is fixed by an assumed volume for each oxide, which the added thickness mostly repeats.", "note": "This is one small glass. Its step scatters from glass to glass by 0.6 to 1.2 V, depending on the layer, so only the mean of many is a prediction. A state's shares are as the DFT code divides it among the atoms, and another division would give other shares.", "zero_of_the_shifts": "The blank only adds HfO₂ to HfO₂, which should shift nothing, yet its vacuum step lies 0.26 ± 0.05 V from that of the stack with no layer, for an unknown cause. So the zero of these shifts is unsure by about that much, and those from the blank were mostly more negative than the measured ones.", "threshold_shift_of_all_cells_V": {"mean": -0.39, "standard_error": 0.068, "cells": 112, "mean_from_the_stack_with_no_layer": -0.12}, "r2SCAN": {"vacuum_step_hafnia_less_silica_eV": -1.847, "slab_gap_eV": 2.95, "highest_filled_state_shares": {"O": 0.91, "Si": 0.04, "Hf": 0.0, "Ti": 0.01, "Hg": 0.04}, "lowest_empty_state_shares": {"O": 0.33, "Si": 0.01, "Hf": 0.03, "Ti": 0.45, "Hg": 0.18}, "threshold_shift_V": -0.014, "largest_force_left_eV_per_angstrom": 0.079, "dopants": {"Hg": {"effective_coordination_number": 3.1, "oxygen_bond_angstrom": 2.151, "share_of_its_oxygens_on_Si": 0.43, "share_of_its_oxygens_on_Hf": 0.43}, "Ti": {"effective_coordination_number": 4.39, "oxygen_bond_angstrom": 1.861, "share_of_its_oxygens_on_Si": 0.32, "share_of_its_oxygens_on_Hf": 0.56}}, "Si_O_Si_bridges": 43, "oxygens_on_one_Si": 10, "O_O_bonds": 0}, "structure_from_the_learned_potentials": {"cell_angstrom": [10.5, 10.5, 29.0], "elements": "O O O O Si O Si O O O O O Si O O Si Si Si O Si Si O O O Si O Si O O Si O O O Si O O O O O Si Si O O Si O O O O O Si Si O O O O O O Si Si O Si O O O Si Si O O Si O O Si O Hf Hf O O O O O O O O O O O O Hf O O Hf Hf O O O Hf Hf O O Hf O Hf Hf O Hf Hf Hf Hf O O Hf O Hf O O O O O O O O O O Hf O O O O Hf Hf Hf Hf O O O O Hf O Hf O O Hf O O O O O Ti O O Ti Ti O O O O Hg O Ti Hg O O O O Ti Ti", "tags": "0100111100100001010001101111000100100000111011001000101111110001101011012121122222111221122212221112111211211122221211112111212221121222222121111111111111111111111111", "positions_angstrom": [[7.958, 3.794, 7.685], [6.136, 8.516, 10.066], [5.118, 6.359, 5.385], [9.864, 5.05, 6.134], [2.848, 9.87, 9.506], [0.737, 2.92, 9.795], [3.315, 4.572, 10.909], [6.075, 10.333, 11.942], [9.252, 0.925, 7.837], [0.346, 1.408, 5.704], [4.849, 4.668, 11.417], [6.62, 9.999, 7.699], [1.799, 3.466, 8.648], [5.679, 4.941, 7.474], [5.818, 0.955, 5.526], [1.328, 6.741, 11.368], [1.825, 1.175, 6.381], [5.928, 8.745, 11.666], [1.164, 7.209, 6.592], [4.845, 2.131, 6.077], [5.746, 4.946, 5.841], [6.555, 3.852, 9.713], [2.612, 3.794, 12.148], [1.703, 10.051, 6.387], [0.94, 1.416, 10.42], [2.936, 9.794, 13.775], [8.02, 6.566, 12.132], [7.321, 5.065, 12.062], [5.318, 7.782, 7.715], [0.31, 5.913, 7.166], [3.46, 8.271, 6.04], [2.622, 6.021, 10.674], [8.858, 8.914, 8.866], [5.643, 9.071, 8.648], [2.762, 9.375, 11.012], [2.117, 8.838, 8.465], [7.311, 4.863, 5.376], [4.976, 3.59, 5.325], [1.847, 2.175, 7.669], [2.095, 8.552, 6.867], [9.553, 7.516, 9.496], [10.344, 0.284, 10.076], [7.859, 0.667, 10.247], [9.296, 1.217, 6.207], [8.827, 6.766, 13.549], [3.173, 3.804, 9.464], [4.357, 10.012, 8.966], [9.771, 6.56, 8.192], [8.625, 6.821, 10.64], [6.4, 3.652, 8.158], [5.002, 7.804, 6.115], [8.697, 2.614, 5.631], [0.492, 7.616, 10.276], [8.28, 0.032, 5.658], [8.088, 0.982, 13.086], [6.474, 2.476, 11.771], [1.948, 7.698, 12.575], [8.998, 0.055, 9.211], [7.191, 1.005, 11.73], [0.471, 5.714, 12.238], [6.719, 10.214, 6.062], [3.318, 1.574, 5.803], [5.481, 2.404, 7.587], [1.02, 1.531, 12.037], [9.972, 3.761, 15.459], [8.514, 4.124, 6.189], [2.287, 0.863, 9.704], [6.064, 8.851, 5.437], [6.326, 4.014, 11.283], [6.981, 7.778, 12.363], [1.253, 4.799, 7.898], [3.079, 8.861, 12.492], [6.205, 2.356, 21.851], [8.854, 9.351, 19.58], [7.67, 2.354, 23.244], [10.257, 9.336, 18.118], [10.032, 4.032, 19.97], [0.952, 5.857, 21.855], [0.952, 9.361, 21.851], [0.955, 2.36, 21.861], [8.928, 9.37, 21.654], [3.716, 7.61, 23.61], [7.583, 0.327, 19.099], [0.652, 4.054, 16.524], [10.334, 5.769, 18.282], [6.522, 4.102, 23.673], [3.679, 9.371, 21.655], [0.883, 0.587, 18.121], [10.222, 2.317, 18.205], [3.714, 4.108, 23.621], [5.092, 7.605, 22.145], [7.675, 5.853, 23.243], [7.259, 2.513, 18.022], [1.277, 7.609, 23.663], [8.93, 2.357, 21.662], [5.086, 0.607, 22.143], [6.36, 7.438, 17.686], [7.636, 7.73, 19.283], [7.404, 5.6, 17.972], [10.336, 0.61, 22.146], [4.825, 0.668, 19.833], [2.852, 9.698, 15.773], [3.703, 9.301, 19.459], [6.528, 7.604, 23.669], [6.172, 4.117, 18.564], [6.003, 0.768, 17.739], [7.675, 9.358, 23.24], [3.446, 2.325, 19.514], [10.012, 0.608, 20.035], [2.315, 0.57, 19.563], [2.424, 5.857, 23.24], [6.202, 9.356, 21.855], [2.423, 2.358, 23.249], [8.962, 4.108, 23.617], [5.306, 9.225, 17.962], [1.27, 0.607, 23.672], [0.256, 3.73, 14.025], [7.823, 7.817, 16.385], [2.214, 2.356, 17.734], [7.554, 4.085, 19.998], [8.962, 0.606, 23.618], [10.083, 7.577, 20.007], [4.763, 4.099, 20.045], [8.754, 5.834, 19.545], [6.519, 0.607, 23.669], [2.258, 7.631, 19.815], [3.712, 0.61, 23.617], [1.274, 4.111, 23.675], [10.34, 7.61, 22.142], [8.681, 2.271, 19.524], [0.911, 7.579, 18.265], [10.338, 4.106, 22.149], [4.849, 5.86, 18.066], [8.929, 5.859, 21.658], [8.966, 7.611, 23.611], [3.682, 5.854, 21.657], [2.423, 9.361, 23.239], [3.679, 2.362, 21.663], [5.087, 4.103, 22.148], [0.133, 7.313, 16.003], [6.203, 5.852, 21.858], [3.439, 5.956, 19.585], [4.791, 7.589, 20.015], [2.241, 4.132, 19.531], [6.978, 0.501, 16.059], [4.76, 2.6, 17.89], [2.969, 7.538, 15.543], [8.975, 6.845, 15.408], [2.45, 9.101, 17.806], [1.272, 0.235, 16.193], [0.724, 4.019, 18.378], [3.325, 2.474, 16.254], [2.583, 2.203, 14.628], [3.644, 4.324, 15.908], [4.129, 0.7, 16.377], [2.373, 6.136, 17.763], [6.223, 4.86, 15.084], [6.518, 2.944, 14.639], [3.688, 6.097, 16.381], [1.008, 6.325, 14.238], [5.498, 6.625, 15.824], [4.559, 8.243, 12.346], [9.168, 2.368, 15.567], [8.906, 5.004, 15.593], [1.594, 2.787, 13.211], [7.692, 1.622, 14.81]]}, "structure_after_r2SCAN": {"cell_angstrom": [10.5, 10.5, 29.0], "elements": "O O O O Si O Si O O O O O Si O O Si Si Si O Si Si O O O Si O Si O O Si O O O Si O O O O O Si Si O O Si O O O O O Si Si O O O O O O Si Si O Si O O O Si Si O O Si O O Si O Hf Hf O O O O O O O O O O O O Hf O O Hf Hf O O O Hf Hf O O Hf O Hf Hf O Hf Hf Hf Hf O O Hf O Hf O O O O O O O O O O Hf O O O O Hf Hf Hf Hf O O O O Hf O Hf O O Hf O O O O O Ti O O Ti Ti O O O O Hg O Ti Hg O O O O Ti Ti", "tags": "0100111100100001010001101111000100100000111011001000101111110001101011012121122222111221122212221112111211211122221211112111212221121222222121111111111111111111111111", "positions_angstrom": [[7.958, 3.794, 7.685], [6.194, 8.463, 10.016], [5.118, 6.359, 5.385], [9.864, 5.05, 6.134], [2.852, 9.846, 9.508], [0.73, 2.903, 9.789], [3.284, 4.466, 10.92], [5.899, 10.254, 11.85], [9.252, 0.925, 7.837], [0.346, 1.408, 5.704], [4.814, 4.584, 11.425], [6.62, 9.999, 7.699], [1.799, 3.466, 8.648], [5.679, 4.941, 7.474], [5.818, 0.955, 5.526], [1.254, 6.613, 11.298], [1.825, 1.175, 6.381], [5.912, 8.645, 11.603], [1.164, 7.209, 6.592], [4.845, 2.131, 6.077], [5.746, 4.946, 5.841], [6.548, 3.816, 9.713], [2.601, 3.679, 12.171], [1.703, 10.051, 6.387], [0.903, 1.376, 10.352], [3.047, 9.414, 13.772], [7.994, 6.51, 12.099], [7.266, 5.022, 12.041], [5.318, 7.782, 7.715], [0.31, 5.913, 7.166], [3.46, 8.271, 6.04], [2.558, 5.888, 10.627], [8.858, 8.914, 8.866], [5.643, 9.071, 8.648], [2.78, 9.369, 11.02], [2.117, 8.838, 8.465], [7.311, 4.863, 5.376], [4.976, 3.59, 5.325], [1.847, 2.175, 7.669], [2.095, 8.552, 6.867], [9.518, 7.504, 9.485], [10.255, 0.293, 10.072], [7.739, 0.611, 10.171], [9.296, 1.217, 6.207], [8.824, 6.608, 13.503], [3.184, 3.715, 9.467], [4.357, 10.012, 8.966], [9.771, 6.56, 8.192], [8.585, 6.775, 10.604], [6.4, 3.652, 8.158], [5.002, 7.804, 6.115], [8.697, 2.614, 5.631], [0.459, 7.572, 10.254], [8.28, 0.032, 5.658], [7.988, 0.698, 12.96], [6.449, 2.411, 11.767], [1.904, 7.549, 12.477], [8.937, 0.044, 9.182], [7.06, 0.896, 11.647], [0.366, 5.568, 12.122], [6.719, 10.214, 6.062], [3.318, 1.574, 5.803], [5.481, 2.404, 7.587], [1.034, 1.362, 11.966], [9.817, 3.309, 15.265], [8.514, 4.124, 6.189], [2.241, 0.815, 9.647], [6.064, 8.851, 5.437], [6.294, 3.951, 11.273], [7.03, 7.789, 12.354], [1.253, 4.799, 7.898], [3.099, 8.63, 12.394], [5.95, 1.609, 21.687], [8.636, 8.617, 19.418], [7.414, 1.606, 23.08], [10.06, 8.634, 17.982], [9.805, 3.269, 19.812], [0.696, 5.109, 21.69], [0.697, 8.614, 21.687], [0.699, 1.612, 21.697], [8.672, 8.622, 21.49], [3.461, 6.863, 23.446], [7.366, -0.422, 18.919], [0.472, 3.425, 16.387], [10.144, 5.036, 18.169], [6.267, 3.355, 23.509], [3.424, 8.623, 21.491], [0.676, -0.134, 17.946], [10.001, 1.579, 18.02], [3.459, 3.361, 23.457], [4.837, 6.857, 21.981], [7.419, 5.106, 23.079], [7.056, 1.788, 17.877], [1.022, 6.862, 23.499], [8.675, 1.61, 21.498], [4.831, -0.141, 21.979], [6.16, 6.74, 17.583], [7.415, 6.983, 19.192], [7.206, 4.878, 17.81], [10.081, -0.138, 21.982], [4.6, -0.056, 19.685], [2.702, 9.013, 15.673], [3.489, 8.573, 19.306], [6.272, 6.857, 23.505], [5.975, 3.396, 18.412], [5.815, 0.054, 17.55], [7.419, 8.611, 23.076], [3.242, 1.597, 19.353], [9.778, -0.119, 19.88], [2.096, -0.149, 19.39], [2.169, 5.109, 23.076], [5.946, 8.608, 21.691], [2.168, 1.61, 23.084], [8.706, 3.361, 23.453], [5.092, 8.512, 17.798], [1.015, -0.141, 23.508], [0.15, 3.392, 13.867], [7.663, 7.229, 16.374], [2.004, 1.658, 17.583], [7.335, 3.357, 19.848], [8.706, -0.141, 23.454], [9.859, 6.853, 19.848], [4.542, 3.358, 19.884], [8.536, 5.107, 19.385], [6.264, -0.141, 23.505], [2.052, 6.901, 19.676], [3.457, -0.138, 23.453], [1.018, 3.363, 23.511], [10.084, 6.862, 21.977], [8.471, 1.534, 19.36], [0.696, 6.865, 18.114], [10.083, 3.359, 21.985], [4.653, 5.134, 17.914], [8.674, 5.112, 21.493], [8.711, 6.863, 23.446], [3.426, 5.107, 21.493], [2.168, 8.614, 23.074], [3.424, 1.614, 21.499], [4.831, 3.356, 21.984], [0.012, 6.773, 16.006], [5.948, 5.105, 21.694], [3.22, 5.235, 19.416], [4.587, 6.857, 19.842], [2.024, 3.423, 19.359], [6.835, -0.147, 15.892], [4.563, 1.902, 17.739], [2.755, 6.836, 15.317], [8.88, 6.408, 15.335], [2.253, 8.376, 17.662], [1.114, -0.462, 16.023], [0.506, 3.272, 18.224], [3.166, 1.786, 16.143], [2.442, 1.654, 14.508], [3.496, 3.659, 15.799], [3.946, 0.008, 16.298], [2.199, 5.466, 17.585], [6.072, 4.281, 14.972], [6.264, 2.328, 14.656], [3.526, 5.402, 16.244], [1.06, 5.939, 14.104], [5.315, 6.033, 15.704], [4.553, 7.978, 12.147], [8.999, 1.925, 15.368], [8.764, 4.556, 15.377], [1.601, 2.542, 13.157], [7.529, 1.086, 14.722]]}, "run_times": ["melt and quench of 2 cells with the learned potential PET-MAD, 64 runs (166 atoms): 3,304 to 5,383 s each on 4 vCPUs (AMD EPYC, Intel Xeon).", "r²SCAN relaxation, 123 runs (166 atoms): 114 to 1,283 s each on 16 vCPUs (AMD EPYC, Intel Xeon).", "HSE06 single point, 4 runs (166 atoms): 434 to 530 s each on 16 vCPUs (AMD EPYC)."]}